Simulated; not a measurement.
{"formula": "C24H24Cu2N6O12", "space_group": "P-1", "property": "magnetic ground state among collinear orders", "method": {"name": "r²SCAN+rVV10", "program": "dft", "known_error": "On insulators without a U in our tests, it told rightly whether a magnet has a net moment or is an antiferromagnet in 124 of 135, missed measured ordered moments by 0.4 μB on average, and gave an order to 9 of 22 that really have none. Its competing phases and elements may have used any of our builds. Put on one zero, their energies agreed within 0.13 meV per atom in nine of ten, but about one magnetic run in fifty ended in another state."}, "notes": ["The moments are spins alone, and a site's is that within a sphere whose radius is about 0.4 of its atom's shortest bond.", "A label such as N2 counts that element's sites, in the structure's order.", "Without a U, the gap in r²SCAN+rVV10 of a compound with moments on an open d shell can be several times too narrow."], "caution": "Some of these results are doubtful; see the notes after them.", "structure": {"cell": {"a": 6.805, "b": 9.641, "c": 10.166, "alpha": 72.27, "beta": 76, "gamma": 76.29}, "sites": [["N", "2i", 0.0012, 0.2411, 0.2649], ["N", "2i", 0.439, 0.3448, 0.3317], ["N", "2i", 0.5, 0.3848, 0.7904], ["H", "2i", 0.0133, 0.9992, 0.8471], ["H", "2i", 0.1106, 0.2203, 0.6975], ["H", "2i", 0.1562, 0.4803, 0.6008], ["H", "2i", 0.2108, 0.0282, 0.9118], ["H", "2i", 0.1871, 0.6956, 0.4986], ["H", "2i", 0.2145, 0.3879, 0.0833], ["H", "2i", 0.1764, 0.5634, 0.0791], ["H", "2i", 0.2261, 0.9494, 0.3575], ["H", "2i", 0.2724, 0.0404, 0.5506], ["H", "2i", 0.3639, 0.2385, 0.963], ["H", "2i", 0.4574, 0.9846, 0.1234], ["H", "2i", 0.4934, 0.1323, 0.3155], ["Cu", "2i", 0.3967, 0.5697, 0.8527], ["C", "2i", 0.078, 0.9728, 0.9424], ["C", "2i", 0.1534, 0.8073, 0.9784], ["C", "2i", 0.2016, 0.2543, 0.5937], ["C", "2i", 0.2263, 0.4009, 0.5397], ["C", "2i", 0.2804, 0.7136, 0.3945], ["C", "2i", 0.2943, 0.1545, 0.5134], ["C", "2i", 0.3071, 0.8555, 0.3171], ["C", "2i", 0.3449, 0.4434, 0.4068], ["C", "2i", 0.3754, 0.5958, 0.3368], ["C", "2i", 0.4144, 0.2039, 0.3831], ["C", "2i", 0.4342, 0.8747, 0.1861], ["C", "2i", 0.4684, 0.2485, 0.8631], ["O", "2i", 0.0587, 0.8632, 0.6393], ["O", "2i", 0.0715, 0.7241, 0.0878], ["O", "2i", 0.0883, 0.6272, 0.7414], ["O", "2i", 0.1553, 0.2169, 0.1709], ["O", "2i", 0.276, 0.4789, 0.0463], ["O", "2i", 0.3024, 0.7646, 0.8865]], "relaxed_in": "r²SCAN+rVV10", "starting_structure": "a measured one from the Crystallography Open Database"}, "values": {"magnetic_order": "antiferromagnetic", "kind_of_order_is_decided_in_this_method": true, "net_moment_μB_per_formula_unit": 0.0, "site_moments_μB": {"N2": [0.06, -0.06], "N3": [0.05, -0.05], "Cu": [0.68, -0.68], "O6": [0.06, -0.06]}, "list_of_orders": [{"order": "spins opposed in none of the Cu–Cu pairs at 3.38 Å, all at 5.75 Å, all at 7.44 Å and all at 9.31 Å", "energy_meV_per_magnetic_atom": -0.9}, {"order": "spins opposed in none of the Cu–Cu pairs at 3.38 Å, all at 5.75 Å, none at 7.44 Å and none at 9.31 Å", "energy_meV_per_magnetic_atom": -0.8}, {"order": "spins opposed in none of the Cu–Cu pairs at 3.38 Å, none at 5.75 Å, all at 7.44 Å and none at 9.31 Å", "energy_meV_per_magnetic_atom": -0.8}, {"order": "spins opposed in none of the Cu–Cu pairs at 3.38 Å, none at 5.75 Å, none at 7.44 Å and all at 9.31 Å", "energy_meV_per_magnetic_atom": -0.8}, {"order": "spins opposed in all of the Cu–Cu pairs at 3.38 Å, all at 5.75 Å, none at 7.44 Å and none at 9.31 Å", "energy_meV_per_magnetic_atom": -0.7}, {"order": "the ground state's order (spins opposed in all of the Cu–Cu pairs at 3.38 Å, all at 5.75 Å, all at 7.44 Å and all at 9.31 Å)", "energy_meV_per_magnetic_atom": -0.7}, {"order": "parallel spins", "energy_meV_per_magnetic_atom": 0}]}, "ground_state": {"method": "r²SCAN+rVV10", "program": "dft", "energy_above_hull_meV_per_atom": 309}, "notes_on_the_results": {"notes": ["By their coarse meshes of k-points, the list's energies can be several meV off.", "The lowest orders that were compared lie within 1 meV per magnetic atom of each other, so in this method the crystal would order only below about 10 K, if at all, unless other pairs of spins couple more strongly.", "Some of its opposed spins lie within one molecule or ion, so they may only be paired there, with no long-range order.", "Its volume ends 7% smaller than in the measured structure from which it began. The calculation leaves out thermal and zero-point expansion.", "Spins are opposed in all of the Cu–Cu pairs at 3.38 Å. The spins form alternating (101) layers, 3.0 Å apart.", "This is the lowest state found from 17 collinear starts. The list's distances and energies, per Cu, are from rougher runs with fewer k-points, on the structure relaxed from parallel spins. With the full k-points, and relaxed only where that promised a gain, this state lies 0.7 meV per Cu below parallel spins. Relaxing this order promised next to no gain, so its structure is the one to which the parallel start relaxed. The order that is lowest in the list has no final run to set against this one, so the pattern of the opposed spins is in doubt. The list leaves out further states, from −0.7 up."]}}